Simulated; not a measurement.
{"formula": "Cr4GeC2S", "space_group": "P-6m2", "property": "plasma frequency and Fermi velocity", "method": {"name": "r²SCAN", "program": "The DFT code and BoltzTraP2 26.3.1", "known_error": "In our tests on 28 metals, its plasma frequencies missed the measured ones by 13% in the median and were mostly too high, most of all in the magnets Fe and FeSn, at 1.7 and 2.6 times the measured."}, "notes": ["BoltzTraP2 interpolated the bands from 255 irreducible k-points. The sums over the Fermi surface are at 300 K, without spin–orbit coupling. The plasma frequency is Drude's, unscreened. All electrons are taken to have one mean free path λ, which isn't calculated. Correlations that make electrons heavier are left out.", "These are the figures of the magnetic order that is given, and can change much with that order.", "The remaining notes are on the crystal's structure and ground state.", "r²SCAN can give a metal moments that are too large, or that the real one lacks, and can choose the wrong order."], "caution": "The crystal's structure or ground state is in some doubt; see the notes after the results.", "structure": {"cell": {"a": 3.105, "c": 11.324}, "sites": [["Cr", "2g", 0, 0, 0.3551], ["Cr", "2h", "1/3", "2/3", 0.1767], ["Ge", "1a", 0, 0, 0], ["C", "2i", "2/3", "1/3", 0.2617], ["S", "1d", "1/3", "2/3", 0.5]], "relaxed_in": "r²SCAN", "starting_structure": "a calculated one from the Open Quantum Materials Database"}, "values": {"plasma_frequency_eV": 2.5, "rms_fermi_velocity_1e5_m_per_s": 2.92, "resistivity_times_mean_free_path_1e-16_ohm_m2": 27.3, "lowest_plasma_frequency_eV": 0.97, "highest_plasma_frequency_eV": 2.98, "resistivity_times_mean_free_path_along_best_axis_1e-16_ohm_m2": 20.1, "resistivity_times_mean_free_path_along_worst_axis_1e-16_ohm_m2": 98.0}, "ground_state": {"method": "r²SCAN", "program": "dft", "energy_above_hull_meV_per_atom": 11, "magnetic_order": "antiferromagnetic", "kind_of_order_is_decided_in_this_method": false}, "notes_on_the_results": {"notes": ["The plasma frequency is 2.98 eV in the ab plane and 0.97 along c, with a root mean square of 2.50. On their own k-mesh, these sums have 0.33 states per eV and atom at the Fermi level.", "The resistivity times λ is 20.1 × 10⁻¹⁶ Ω m² in the ab plane and 98.0 along c, with a harmonic mean of 27.3.", "The remaining notes are on the crystal's structure and ground state.", "The magnetic order is undecided, since the lowest states are too close to rank with confidence."]}, "run_times": {"this_property": ["r²SCAN single point with band energies, 5 runs (16 atoms, 768 k-points, spin-polarised): from 22 s (bands at 54 k-points) to 71 s (bands at 320 k-points) on 16 vCPUs (AMD EPYC), summing to 4.0 min.", "BoltzTraP2, band interpolation and Boltzmann transport, 3 runs (16 atoms, 14 bands): from 5 s (54 irreducible k-points) to 6 s (96 irreducible k-points) on 4 vCPUs (AMD EPYC), summing to 16 s.", "Together these used 64 vCPU-minutes."]}}